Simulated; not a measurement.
{"formula": "Mg5AgAu4", "space_group": "P4/mmm", "property": "orbital make-up of the electronic states", "method": {"name": "r²SCAN, with Löwdin's projections of the states", "program": "our DFT code", "known_error": "In our tests on 61 crystals, our DFT code and VASP agreed within 0.05 eV on a centre and 1 point on a share nine times in ten, but another choice of orbitals often changes a share by 10 to 60% of itself, and typically moves a centre by 0.1 eV, or by 0.3 for an early metal's d and 0.7 for a metal's p."}, "notes": ["Our DFT code projects the states on free atoms' orbitals, made orthogonal by Löwdin's method, and our own script averages over energy, so counts and shares are approximate.", "A shell's centre is the mean energy of the middle 80% of its filled states, over all its element's atoms, and its marks are the means around their 10% and 90% points. Its count includes its share of the bonds, so a formally empty shell has one too.", "Energies are from the Fermi level, and states are counted down to −12 eV. A shell may have gaps between its marks, so its centre is a mean and needn't be a level. Weight in a distant band can pull a mark far out, and the centre too.", "Densities of states are of both spins, and are converged to about 5%, except beside narrow peaks and in dips. Those at the Fermi level are averaged over about 0.1 eV, so beside a steep edge they take in its tail.", "These states are calculated without spin–orbit coupling, which would split Au 5d."], "caution": "Some of these results are doubtful; see the notes after them.", "values": {"filled_shells": {"Ag 4d": {"electrons_per_atom": 9.9, "centre_eV": -5.4, "lower_mark_eV": -6.1, "upper_mark_eV": -4.6}, "Au 5d": {"electrons_per_atom": 9.8, "centre_eV": -5.09, "lower_mark_eV": -6.1, "upper_mark_eV": -4.0}}, "states_at_the_fermi_level_per_eV_per_atom": 0.27, "mean_states_per_eV_per_atom_in_ranges_from_the_fermi_level": {"−1.5 to 0 eV": 0.28, "−0.3 to 0 eV": 0.27, "0 to 0.3 eV": 0.28, "0 to 1.5 eV": 0.26}, "shares_at_the_fermi_level_percent": {"Au 5d": 7, "Ag 4d": 1, "the rest": 92}, "states_at_the_fermi_level_per_eV_per_atom_of_its_element": {"Ag 4d": 0.027, "Au 5d": 0.046}}, "structure": {"cell": {"a": 3.283, "c": 16.317}, "sites": [["Mg", "1a", 0, 0, 0], ["Mg", "2g", 0, 0, 0.1989], ["Mg", "2g", 0, 0, 0.3963], ["Ag", "1d", 0.5, 0.5, 0.5], ["Au", "2h", 0.5, 0.5, 0.0996], ["Au", "2h", 0.5, 0.5, 0.2993]], "relaxed_in": "r²SCAN", "starting_structure": "a calculated one from the Alexandria database"}, "ground_state": {"method": "r²SCAN", "program": "our DFT code", "energy_above_hull_meV_per_atom": 7, "magnetic_order": "none"}, "notes_on_the_results": {"notes": ["Within 1.5 eV of the Fermi level the density of states, per eV and atom and averaged over about 0.1 eV, is highest (0.29) at −1.15 eV. Within 1.5 eV of the Fermi level it is lowest (0.25) at +1.10 eV.", "The rest of the states lies in shells that aren't named, such as most elements' outer s, or in no orbital, as between the atoms. At the Fermi level it is so large that the named shells are a poor description. Most metals' empty p shells aren't projected on, so their neighbours' counts and shares take in part of that weight."]}, "run_times": {"this_property": ["Our DFT code, r²SCAN single point with density of states (10 atoms, 363 k-points, 1,600-point k-mesh for the density of states): 18 s on 16 vCPUs (AMD EPYC)."]}}